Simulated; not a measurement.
{"formula": "Sr2Ni2In", "space_group": "Cmmm", "property": "magnetic ground state among collinear orders", "method": {"name": "r²SCAN", "program": "dft", "known_error": "On metals of V to Ni other than oxides and halides in our tests, it told rightly whether a magnet has a net moment or is an antiferromagnet in 82 of 96, made strong magnets' net moments 14% too large on average, and gave moments to 13 of 22 that have no magnetic order. Its competing phases and elements may have used any of our builds. Put on one zero, their energies agreed within 0.13 meV per atom in nine of ten, but about one magnetic run in fifty ended in another state."}, "notes": ["The moments are spins alone, and a site's is that within a sphere whose radius is about 0.4 of its atom's shortest bond.", "Moments that are too large can reverse the polarisation's sign, as they do in iron.", "In our tests r²SCAN made most magnetic metals' net moments too large, a few by over half. A weak moment can be several times too large, and even a large one may not be real."], "caution": "Some of these results are doubtful; see the notes after them.", "structure": {"cell": {"a": 4.036, "b": 13.672, "c": 4.417}, "sites": [["Sr", "4i", 0, 0.1349, 0], ["Ni", "4j", 0, 0.294, 0.5], ["In", "2c", 0.5, 0, 0.5]], "relaxed_in": "r²SCAN", "starting_structure": "a calculated one from the Alexandria database"}, "values": {"magnetic_order": "ferromagnetic", "kind_of_order_is_decided_in_this_method": false, "net_moment_μB_per_formula_unit": 0.44, "magnetisation_T": 0.042, "site_moments_μB": {"Ni": 0.29}, "spin_polarisation_at_fermi_level_percent": -12, "list_of_orders": [{"order": "spins opposed in all of the Ni–Ni pairs at 4.42 Å and all at 5.63 Å", "energy_meV_per_magnetic_atom": -0.6}, {"order": "spins opposed in all of the Ni–Ni pairs at 4.42 Å and none at 5.63 Å", "energy_meV_per_magnetic_atom": -0.3}, {"order": "parallel spins", "energy_meV_per_magnetic_atom": 0}, {"order": "spins opposed in half of the Ni–Ni pairs at 4.42 Å and none at 5.63 Å", "energy_meV_per_magnetic_atom": 0.6}]}, "ground_state": {"method": "r²SCAN", "program": "dft", "energy_above_hull_meV_per_atom": 122}, "notes_on_the_results": {"notes": ["By their coarse meshes of k-points, the list's energies can be several meV off.", "The polarisation is averaged over about 0.1 eV, and is negative since it favours the minority spin.", "Another structure of this formula, one built by analogy with a form of Sr₂Pd₂In, in space group C2/c, lies 29 meV per atom below the crystal.", "The magnetic order is undecided, since the lowest states are too close to rank with confidence. One of them has opposed spins and no net moment, and the values are for another. DFT often gives a metal weak moments that the real one lacks, so this one's may not be real.", "This is the lowest state found from 14 collinear starts. The list's distances and energies, per Ni, are from rougher runs with fewer k-points, on the structure relaxed from parallel spins. With the two compared states relaxed and with the full k-points, the best other state lies 1.0 meV per Ni higher. The list leaves out further states, from +2.1 up."]}}